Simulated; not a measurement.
{"material": "Cd₀.₅Mg₀.₅S₀.₉₃₇₅Te₀.₀₆₂₅/In₀.₃₇₅Al₀.₆₂₅As₀.₉₃₇₅P₀.₀₆₂₅ on InP(110)", "family": "junctions between semiconductors of different families", "design": {"substrate": "InP", "face": "110", "first": "Cd0.5Mg0.5S0.9375Te0.0625", "second": "In0.375Al0.625As0.9375P0.0625"}, "junction": "Cd₀.₅Mg₀.₅S₀.₉₃₇₅Te₀.₀₆₂₅/In₀.₃₇₅Al₀.₆₂₅As₀.₉₃₇₅P₀.₀₆₂₅ on InP(110)", "substrate": "InP", "face": "110", "method": "VASP. Each layer is strained to the substrate's lattice and relaxed in r²SCAN+rVV10. Its band edges are HSE06's, plus the shift that spin–orbit coupling gives the valence edge in r²SCAN. A superlattice of the two, relaxed in r²SCAN, lines them up. An alloy's conduction edge is the centre of its lowest unfolded valley. Its valence edge comes from the centre of its cell's three top levels, split again by the standard three-band formula, with its parents' calculated splitting under this strain and the cell's own strength of spin–orbit coupling.", "check_against_measurements": {"summary": "Against 14 measured junctions between families, the barrier for holes missed by 0.38 eV on average and by up to 0.75. Ten have germanium or its tin alloy as one side, six of them from one laboratory, and all ten steps came out too large in size. Only two join a III–V to a II–VI, and both came out about 0.2 eV too small. The other two, with silicon and copper chloride, came out 0.6 eV too small, and silicon-rich layers were left out of these rules after that was seen. Ten were measured on (001), where the offset depends on the interface's make-up, and all were calculated on (110). Barriers for electrons missed by 0.34 on average, their changes were no better than predicting none, and the gaps weren't scored.", "properties": {"barrier for holes": {"bar": "missed, with values 0.38 eV off on average against a bar of 0.34, though its error in a change is 0.17 where predicting no change has 0.49", "least_change_taken_as_resolved": "0.65 eV"}}, "failed": {"barrier for electrons": "an error in a change of 0.34 eV, against a bar of 0.17 and 0.33 for predicting no change"}}, "limits": "The atoms are at rest and the interfaces abrupt. Each layer is taken as coherent and uniform, whether or not it could be grown so. This method's gaps are mostly too small, by up to about 0.3 eV in cubic III–V compounds, 0.5 in cubic II–VI ones and 0.9 in ZnO, so it can close a narrow gap that is really open. Real interfaces between families mix and dope each other, which is left out. Against the centre of the top levels in cells of 256 atoms, in r²SCAN without spin–orbit coupling, an alloy's valence edge was mostly within 0.04 eV, but up to 0.12 too low in alloys of very unlike anions, whose highest, partly localised level lay up to 0.18 above it. The small cell also mixes the valleys, so the conduction edge can lie 0.3 eV above the cell's lowest level, and is then uncertain by about 0.1.", "definition": "A barrier is the step in energy that a carrier meets in passing from the first layer into the second, as the mean of the superlattice's two interfaces. For electrons it is the second layer's conduction edge less the first's, and for holes the first layer's valence edge less the second's.", "barriers_eV": {"HSE06": {"electrons": 0.265, "holes": -1.237}, "HSE06 with spin–orbit coupling": {"electrons": 0.265, "holes": -1.21}}, "alignment_as_calculated": "of type II, with electrons in the first layer and holes in the second, whose edges lie 1.32 eV apart, though its smaller barrier is near enough to zero for the method's error to change the type", "first_layer": {"material": "Cd0.5Mg0.5S0.9375Te0.0625", "cell": "one special quasirandom structure of 32 atoms", "unstrained_a_by_Vegards_law_A": 5.801, "mean_strain_in_plane_percent": 1.45, "strain_along_growth_axis_percent": -1.39, "mean_tensile_stress_in_plane_GPa": 1.5, "mean_bond_lengths_A": {"Cd–S": 2.558, "Cd–Te": 2.759, "Mg–S": 2.469, "Mg–Te": 2.714}, "band_gap_eV": {"HSE06": 2.615, "HSE06 with spin–orbit coupling": 2.526}, "HSE06_valleys_above_conduction_edge_eV": {"Γ": [0.0], "X": [1.53, 1.53, 1.52], "Δ": [1.68, 1.68, 1.66], "L": [1.71, 1.66, 1.75, 1.77]}, "splitting_of_top_two_valence_bands_from_its_parents_under_this_strain_eV": 0.092, "small_cells_own_highest_level_above_the_valence_edge_eV": 0.087, "structure_before_relaxing": {"cell_A": [[8.323, 0.0, 0.0], [0.0, 11.77, 0.0], [0.0, 0.0, 8.133]], "symbols": ["Cd", "S", "Cd", "S", "Cd", "S", "Cd", "S", "Cd", "S", "Mg", "S", "Mg", "S", "Cd", "S", "Cd", "S", "Mg", "S", "Mg", "S", "Cd", "S", "Mg", "S", "Mg", "Te", "Mg", "S", "Mg", "S"], "positions_A": [[0.0, 0.0, 1.017], [0.0, 1.471, 3.05], [2.081, 2.942, 3.05], [2.081, 4.414, 1.017], [0.0, 0.0, 5.083], [0.0, 1.471, 7.117], [2.081, 2.942, 7.117], [2.081, 4.414, 5.083], [0.0, 5.885, 1.017], [0.0, 7.356, 3.05], [2.081, 8.828, 3.05], [2.081, 10.299, 1.017], [0.0, 5.885, 5.083], [0.0, 7.356, 7.117], [2.081, 8.828, 7.117], [2.081, 10.299, 5.083], [4.161, 0.0, 1.017], [4.161, 1.471, 3.05], [6.242, 2.942, 3.05], [6.242, 4.414, 1.017], [4.161, 0.0, 5.083], [4.161, 1.471, 7.117], [6.242, 2.942, 7.117], [6.242, 4.414, 5.083], [4.161, 5.885, 1.017], [4.161, 7.356, 3.05], [6.242, 8.828, 3.05], [6.242, 10.299, 1.017], [4.161, 5.885, 5.083], [4.161, 7.356, 7.117], [6.242, 8.828, 7.117], [6.242, 10.299, 5.083]]}, "structure_after_relaxing": {"cell_A": [[8.323, 0.0, 0.0], [0.0, 11.77, 0.0], [0.0, 0.0, 8.09]], "symbols": ["Cd", "S", "Cd", "S", "Cd", "S", "Cd", "S", "Cd", "S", "Mg", "S", "Mg", "S", "Cd", "S", "Cd", "S", "Mg", "S", "Mg", "S", "Cd", "S", "Mg", "S", "Mg", "Te", "Mg", "S", "Mg", "S"], "positions_A": [[0.13, 0.099, 1.031], [-0.034, 1.598, 3.08], [2.105, 2.983, 3.066], [2.135, 4.505, 1.014], [-0.026, -0.071, 5.036], [0.012, 1.539, 7.033], [2.094, 2.998, 7.047], [2.083, 4.561, 5.054], [-0.03, 5.885, 1.024], [0.034, 7.37, 3.119], [2.089, 8.774, 3.062], [2.088, 10.238, 1.075], [0.003, 5.845, 5.038], [-0.017, 7.319, 6.992], [2.108, 8.783, 7.059], [2.134, 10.306, 4.995], [4.051, 0.099, 1.033], [4.213, 1.543, 3.13], [6.238, 2.98, 3.057], [6.168, 4.441, 1.072], [4.161, -0.035, 5.031], [4.134, 1.476, 6.984], [6.214, 2.973, 7.063], [6.238, 4.503, 4.997], [4.167, 5.91, 1.032], [4.13, 7.326, 3.063], [6.236, 8.616, 3.216], [6.254, 10.205, 1.012], [4.157, 5.856, 5.037], [4.199, 7.264, 7.052], [6.238, 8.641, 6.887], [6.167, 10.247, 5.045]]}}, "second_layer": {"material": "In0.375Al0.625As0.9375P0.0625", "cell": "one special quasirandom structure of 32 atoms", "unstrained_a_by_Vegards_law_A": 5.811, "mean_strain_in_plane_percent": 1.27, "strain_along_growth_axis_percent": -0.97, "mean_tensile_stress_in_plane_GPa": 1.9, "mean_bond_lengths_A": {"Al–As": 2.482, "Al–P": 2.397, "In–As": 2.627, "In–P": 2.576}, "band_gap_eV": {"HSE06": 1.642, "HSE06 with spin–orbit coupling": 1.581}, "HSE06_valleys_above_conduction_edge_eV": {"Γ": [0.0], "X": [0.36, 0.36, 0.31], "Δ": [0.44, 0.44, 0.41], "L": [0.42, 0.42, 0.6, 0.61]}, "splitting_of_top_two_valence_bands_from_its_parents_under_this_strain_eV": 0.109, "small_cells_own_highest_level_above_the_valence_edge_eV": 0.067, "structure_before_relaxing": {"cell_A": [[8.323, 0.0, 0.0], [0.0, 11.77, 0.0], [0.0, 0.0, 8.156]], "symbols": ["In", "As", "Al", "As", "In", "As", "Al", "As", "In", "P", "Al", "As", "Al", "As", "Al", "As", "In", "As", "Al", "As", "Al", "As", "Al", "As", "Al", "As", "In", "As", "Al", "As", "In", "As"], "positions_A": [[0.0, 0.0, 1.019], [0.0, 1.471, 3.058], [2.081, 2.942, 3.058], [2.081, 4.414, 1.019], [0.0, 0.0, 5.097], [0.0, 1.471, 7.136], [2.081, 2.942, 7.136], [2.081, 4.414, 5.097], [0.0, 5.885, 1.019], [0.0, 7.356, 3.058], [2.081, 8.828, 3.058], [2.081, 10.299, 1.019], [0.0, 5.885, 5.097], [0.0, 7.356, 7.136], [2.081, 8.828, 7.136], [2.081, 10.299, 5.097], [4.161, 0.0, 1.019], [4.161, 1.471, 3.058], [6.242, 2.942, 3.058], [6.242, 4.414, 1.019], [4.161, 0.0, 5.097], [4.161, 1.471, 7.136], [6.242, 2.942, 7.136], [6.242, 4.414, 5.097], [4.161, 5.885, 1.019], [4.161, 7.356, 3.058], [6.242, 8.828, 3.058], [6.242, 10.299, 1.019], [4.161, 5.885, 5.097], [4.161, 7.356, 7.136], [6.242, 8.828, 7.136], [6.242, 10.299, 5.097]]}, "structure_after_relaxing": {"cell_A": [[8.323, 0.0, 0.0], [0.0, 11.77, 0.0], [0.0, 0.0, 8.138]], "symbols": ["In", "As", "Al", "As", "In", "As", "Al", "As", "In", "P", "Al", "As", "Al", "As", "Al", "As", "In", "As", "Al", "As", "Al", "As", "Al", "As", "Al", "As", "In", "As", "Al", "As", "In", "As"], "positions_A": [[0.044, 0.039, 1.017], [0.008, 1.684, 3.052], [2.108, 2.983, 3.082], [2.186, 4.324, 1.02], [0.04, 0.038, 5.087], [0.007, 1.685, 7.12], [2.103, 2.99, 7.086], [2.074, 4.435, 5.078], [0.034, 5.855, 1.056], [0.102, 7.333, 3.161], [2.067, 8.728, 3.089], [2.074, 10.116, 1.029], [0.036, 5.874, 5.044], [0.097, 7.338, 7.013], [2.11, 8.768, 7.091], [2.187, 10.232, 5.079], [4.12, 0.026, 1.025], [4.147, 1.572, 3.159], [6.209, 2.994, 3.081], [6.142, 4.376, 1.021], [4.127, 0.035, 5.08], [4.147, 1.569, 7.015], [6.215, 3.002, 7.087], [6.251, 4.485, 5.077], [4.131, 5.824, 1.02], [4.061, 7.233, 3.054], [6.253, 8.722, 3.093], [6.252, 10.296, 1.03], [4.131, 5.827, 5.083], [4.058, 7.229, 7.12], [6.208, 8.759, 7.085], [6.141, 10.413, 5.077]]}}, "superlattice_before_relaxing": {"cell_A": [[8.323, 0.0, 0.0], [0.0, 11.77, 0.0], [0.0, 0.0, 32.455]], "symbols": ["Cd", "S", "Cd", "S", "Cd", "S", "Cd", "S", "Cd", "S", "Mg", "S", "Mg", "S", "Cd", "S", "Cd", "S", "Mg", "S", "Mg", "S", "Cd", "S", "Mg", "S", "Mg", "Te", "Mg", "S", "Mg", "S", "Cd", "S", "Cd", "S", "Cd", "S", "Cd", "S", "Cd", "S", "Mg", "S", "Mg", "S", "Cd", "S", "Cd", "S", "Mg", "S", "Mg", "S", "Cd", "S", "Mg", "S", "Mg", "Te", "Mg", "S", "Mg", "S", "In", "As", "Al", "As", "In", "As", "Al", "As", "In", "P", "Al", "As", "Al", "As", "Al", "As", "In", "As", "Al", "As", "Al", "As", "Al", "As", "Al", "As", "In", "As", "Al", "As", "In", "As", "In", "As", "Al", "As", "In", "As", "Al", "As", "In", "P", "Al", "As", "Al", "As", "Al", "As", "In", "As", "Al", "As", "Al", "As", "Al", "As", "Al", "As", "In", "As", "Al", "As", "In", "As"], "positions_A": [[0.13, 0.099, 1.031], [8.289, 1.598, 3.08], [2.105, 2.983, 3.066], [2.135, 4.505, 1.014], [8.296, 11.699, 5.036], [0.012, 1.539, 7.033], [2.094, 2.998, 7.047], [2.083, 4.561, 5.054], [8.293, 5.885, 1.024], [0.034, 7.37, 3.119], [2.089, 8.774, 3.062], [2.088, 10.238, 1.075], [0.003, 5.845, 5.038], [8.305, 7.319, 6.992], [2.108, 8.783, 7.059], [2.134, 10.306, 4.995], [4.051, 0.099, 1.033], [4.213, 1.543, 3.13], [6.238, 2.98, 3.057], [6.168, 4.441, 1.072], [4.161, 11.735, 5.031], [4.134, 1.476, 6.984], [6.214, 2.973, 7.063], [6.238, 4.503, 4.997], [4.167, 5.91, 1.032], [4.13, 7.326, 3.063], [6.236, 8.616, 3.216], [6.254, 10.205, 1.012], [4.157, 5.856, 5.037], [4.199, 7.264, 7.052], [6.238, 8.641, 6.887], [6.167, 10.247, 5.045], [0.13, 0.099, 9.12], [8.289, 1.598, 11.17], [2.105, 2.983, 11.156], [2.135, 4.505, 9.104], [8.296, 11.699, 13.126], [0.012, 1.539, 15.123], [2.094, 2.998, 15.137], [2.083, 4.561, 13.143], [8.293, 5.885, 9.113], [0.034, 7.37, 11.209], [2.089, 8.774, 11.151], [2.088, 10.238, 9.165], [0.003, 5.845, 13.128], [8.305, 7.319, 15.082], [2.108, 8.783, 15.149], [2.134, 10.306, 13.084], [4.051, 0.099, 9.123], [4.213, 1.543, 11.22], [6.238, 2.98, 11.147], [6.168, 4.441, 9.162], [4.161, 11.735, 13.12], [4.134, 1.476, 15.074], [6.214, 2.973, 15.153], [6.238, 4.503, 13.087], [4.167, 5.91, 9.122], [4.13, 7.326, 11.152], [6.236, 8.616, 11.305], [6.254, 10.205, 9.101], [4.157, 5.856, 13.126], [4.199, 7.264, 15.142], [6.238, 8.641, 14.976], [6.167, 10.247, 13.134], [0.044, 0.039, 17.197], [0.008, 1.684, 19.231], [2.108, 2.983, 19.261], [2.186, 4.324, 17.199], [0.04, 0.038, 21.266], [0.007, 1.685, 23.299], [2.103, 2.99, 23.265], [2.074, 4.435, 21.257], [0.034, 5.855, 17.235], [0.102, 7.333, 19.34], [2.067, 8.728, 19.268], [2.074, 10.116, 17.208], [0.036, 5.874, 21.223], [0.097, 7.338, 23.192], [2.11, 8.768, 23.271], [2.187, 10.232, 21.259], [4.12, 0.026, 17.204], [4.147, 1.572, 19.338], [6.209, 2.994, 19.261], [6.142, 4.376, 17.2], [4.127, 0.035, 21.259], [4.147, 1.569, 23.194], [6.215, 3.002, 23.266], [6.251, 4.485, 21.256], [4.131, 5.824, 17.199], [4.061, 7.233, 19.233], [6.253, 8.722, 19.272], [6.252, 10.296, 17.209], [4.131, 5.827, 21.263], [4.058, 7.229, 23.299], [6.208, 8.759, 23.264], [6.141, 10.413, 21.256], [0.044, 0.039, 25.334], [0.008, 1.684, 27.369], [2.108, 2.983, 27.399], [2.186, 4.324, 25.337], [0.04, 0.038, 29.404], [0.007, 1.685, 31.437], [2.103, 2.99, 31.403], [2.074, 4.435, 29.395], [0.034, 5.855, 25.373], [0.102, 7.333, 27.478], [2.067, 8.728, 27.406], [2.074, 10.116, 25.346], [0.036, 5.874, 29.361], [0.097, 7.338, 31.33], [2.11, 8.768, 31.408], [2.187, 10.232, 29.397], [4.12, 0.026, 25.342], [4.147, 1.572, 27.476], [6.209, 2.994, 27.399], [6.142, 4.376, 25.338], [4.127, 0.035, 29.397], [4.147, 1.569, 31.332], [6.215, 3.002, 31.404], [6.251, 4.485, 29.394], [4.131, 5.824, 25.337], [4.061, 7.233, 27.371], [6.253, 8.722, 27.41], [6.252, 10.296, 25.347], [4.131, 5.827, 29.4], [4.058, 7.229, 31.437], [6.208, 8.759, 31.402], [6.141, 10.413, 29.394]]}, "superlattice_after_relaxing": {"cell_A": [[8.323, 0.0, 0.0], [0.0, 11.77, 0.0], [0.0, 0.0, 32.455]], "symbols": ["Cd", "S", "Cd", "S", "Cd", "S", "Cd", "S", "Cd", "S", "Mg", "S", "Mg", "S", "Cd", "S", "Cd", "S", "Mg", "S", "Mg", "S", "Cd", "S", "Mg", "S", "Mg", "Te", "Mg", "S", "Mg", "S", "Cd", "S", "Cd", "S", "Cd", "S", "Cd", "S", "Cd", "S", "Mg", "S", "Mg", "S", "Cd", "S", "Cd", "S", "Mg", "S", "Mg", "S", "Cd", "S", "Mg", "S", "Mg", "Te", "Mg", "S", "Mg", "S", "In", "As", "Al", "As", "In", "As", "Al", "As", "In", "P", "Al", "As", "Al", "As", "Al", "As", "In", "As", "Al", "As", "Al", "As", "Al", "As", "Al", "As", "In", "As", "Al", "As", "In", "As", "In", "As", "Al", "As", "In", "As", "Al", "As", "In", "P", "Al", "As", "Al", "As", "Al", "As", "In", "As", "Al", "As", "Al", "As", "Al", "As", "Al", "As", "In", "As", "Al", "As", "In", "As"], "positions_A": [[0.169, 0.1, 0.959], [8.287, 1.454, 3.134], [2.098, 2.822, 3.054], [2.142, 4.327, 0.931], [8.297, 11.53, 5.058], [0.019, 1.394, 7.035], [2.1, 2.861, 7.026], [2.087, 4.428, 5.021], [8.32, 5.855, 0.923], [0.035, 7.221, 3.114], [2.096, 8.621, 2.981], [2.101, 10.094, 0.934], [0.003, 5.699, 5.031], [8.296, 7.163, 6.988], [2.102, 8.631, 7.016], [2.141, 10.139, 4.927], [4.026, 0.127, 0.932], [4.206, 1.402, 3.165], [6.233, 2.808, 3.019], [6.188, 4.291, 0.971], [4.166, 11.572, 5.04], [4.137, 1.325, 6.978], [6.218, 2.831, 7.024], [6.239, 4.359, 4.942], [4.165, 5.773, 1.032], [4.133, 7.167, 3.066], [6.232, 8.457, 3.25], [6.251, 10.228, 1.188], [4.162, 5.71, 5.049], [4.194, 7.105, 7.063], [6.227, 8.478, 6.924], [6.163, 10.078, 5.082], [0.133, -0.048, 9.122], [8.282, 1.462, 11.162], [2.1, 2.858, 11.16], [2.139, 4.362, 9.092], [8.292, 11.528, 13.086], [-0.005, 1.398, 15.065], [2.102, 2.872, 15.193], [2.079, 4.427, 13.157], [8.295, 5.744, 9.128], [0.032, 7.228, 11.227], [2.096, 8.618, 11.119], [2.09, 10.081, 9.13], [-0.005, 5.708, 13.151], [8.272, 7.233, 15.102], [2.076, 8.737, 15.189], [2.141, 10.149, 13.036], [4.05, -0.045, 9.124], [4.205, 1.4, 11.224], [6.224, 2.833, 11.125], [6.17, 4.29, 9.138], [4.164, 11.573, 13.106], [4.158, 1.317, 15.058], [6.212, 2.915, 15.185], [6.236, 4.373, 13.049], [4.174, 5.752, 9.134], [4.125, 7.162, 11.178], [6.222, 8.457, 11.319], [6.253, 10.055, 9.124], [4.159, 5.703, 13.164], [4.202, 7.152, 15.221], [6.23, 8.625, 15.094], [6.154, 10.083, 13.138], [-0.01, 0.069, 17.234], [0.003, 1.831, 19.175], [2.114, 3.137, 19.263], [2.198, 4.488, 17.235], [0.046, 0.191, 21.24], [0.009, 1.826, 23.289], [2.103, 3.134, 23.281], [2.074, 4.568, 21.272], [0.018, 5.929, 17.322], [0.095, 7.493, 19.354], [2.068, 8.87, 19.322], [2.066, 10.256, 17.302], [0.037, 6.014, 21.228], [0.101, 7.481, 23.193], [2.111, 8.913, 23.298], [2.191, 10.383, 21.299], [4.173, 0.03, 17.273], [4.154, 1.708, 19.309], [6.207, 3.144, 19.301], [6.133, 4.508, 17.27], [4.13, 0.184, 21.255], [4.149, 1.716, 23.194], [6.217, 3.145, 23.294], [6.252, 4.625, 21.293], [4.152, 5.949, 17.211], [4.066, 7.385, 19.225], [6.249, 8.895, 19.231], [6.257, 10.283, 17.038], [4.131, 5.965, 21.25], [4.056, 7.369, 23.286], [6.207, 8.898, 23.244], [6.144, 10.563, 21.236], [0.044, 0.181, 25.331], [0.003, 1.822, 27.373], [2.107, 3.114, 27.407], [2.188, 4.467, 25.35], [0.046, 0.205, 29.436], [0.027, 1.827, 31.492], [2.096, 3.137, 31.398], [2.074, 4.575, 29.391], [0.034, 5.997, 25.372], [0.097, 7.483, 27.47], [2.065, 8.872, 27.43], [2.075, 10.261, 25.371], [0.046, 6.016, 29.345], [0.126, 7.439, 31.32], [2.124, 8.886, 31.403], [2.184, 10.39, 29.425], [4.122, 0.168, 25.342], [4.151, 1.708, 27.477], [6.209, 3.139, 27.429], [6.141, 4.519, 25.364], [4.122, 0.199, 29.421], [4.134, 1.738, 31.352], [6.228, 3.107, 31.419], [6.25, 4.63, 29.43], [4.133, 5.97, 25.33], [4.064, 7.383, 27.354], [6.251, 8.887, 27.412], [6.251, 10.437, 25.33], [4.119, 5.979, 29.382], [4.023, 7.328, 31.414], [6.193, 8.757, 31.28], [6.144, 10.574, 29.417]]}, "run_times": ["r²SCAN+rVV10 relaxation of a strained layer in VASP, 2 runs (32 atoms): 1,295 to 2,029 s each on 16 vCPUs (AMD EPYC).", "r²SCAN and HSE06 levels of a strained layer in VASP, 2 runs (32 atoms): 1,232 to 1,844 s each on 16 vCPUs (AMD EPYC).", "r²SCAN levels of a strained layer, without and with spin–orbit coupling, in VASP, 2 runs (32 atoms): 546 to 861 s each on 16 vCPUs (AMD EPYC).", "r²SCAN relaxation of the superlattice in VASP (128 atoms): 4,436 s on 60 vCPUs (AMD EPYC)."]}